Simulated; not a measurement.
{"formula": "Na4AuTl", "space_group": "Fmmm", "property": "Bader charges", "method": {"name": "r²SCAN, with Bader's analysis of the density", "program": "our DFT code", "known_error": "In our tests on over 100 crystals, our DFT code's and VASP's mean charges of an element differed by 0.01 e in the median, and by about 0.3 e at most, in perchlorates, where our DFT code's match a calculation with all the electrons."}, "notes": ["Sites are numbered by element in the order of the structure's list, and are given only where an element's atoms differ by 0.05 e or more.", "A Bader charge is not an oxidation state: in a salt it's usually smaller, and in an alloy it also counts how the atoms share the space.", "Our own script averages the atoms' charges, and gives any maximum of the density on a bond between two like atoms of a non-metal or metalloid to those atoms.", "Electrons between the atoms, as in an electride, count as an atom's unless the density has a maximum there.", "The values leave out spin–orbit coupling."], "structure": {"cell": {"a": 5.485, "b": 9.877, "c": 23.288}, "sites": [["Na", "8h", 0, 0.164, 0], ["Na", "8i", 0, 0, 0.2949], ["Na", "16m", 0, 0.1676, 0.138], ["Au", "8f", 0.25, 0.25, 0.25], ["Tl", "8i", 0, 0, 0.4343]], "relaxed_in": "r²SCAN", "starting_structure": "a calculated one from the Materials Project"}, "values": {"mean_charges_e": {"Na": 0.73, "Au": -1.17, "Tl": -1.74}, "charges_of_unlike_sites_e": {"Na1": 0.72, "Na2": 0.76, "Na3": 0.71}, "mean_basin_volumes_Å3": {"Na": 12.1, "Au": 41.1, "Tl": 68.0}}, "ground_state": {"method": "r²SCAN", "program": "our DFT code", "energy_above_hull_meV_per_atom": 1, "magnetic_order": "none"}, "run_times": {"this_property": ["Our DFT code, r²SCAN single point with Bader charges (12 atoms, 320 k-points): 11 s on 16 vCPUs (AMD EPYC)."]}}